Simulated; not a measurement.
{"film": "amorphous In–Sn–Zn oxide (In:Sn:Zn = 4:1:1)", "defect": "an oxygen vacancy", "series": "Oxygen vacancies in amorphous In–Sn–Zn oxide (In:Sn:Zn = 4:1:1), from site to site", "method": "Plane-wave PAW DFT in our DFT code, at the one k-point (¼, ¼, ¼) and at the film's own fixed lattice. r²SCAN found the structures, with the middle of a smooth cutoff at 330 eV in the searches and then at 540 eV. HSE06, DD-PBE0 and HISS are single points at those structures, at 510 eV. DD-PBE0 has 1/ε∞ = 0.248 of exact exchange, by the film's calculated ε∞, and HISS is a double range-separated hybrid. An even number of electrons was relaxed without spin, and then tested for a lower magnetic state in r²SCAN, but in the hybrids only at saddles with a narrow gap. \"HSE06, relaxed\" is no single point, but has each structure converged again in HSE06. At each charge DFT relaxed starting structures about the site, and for a full shell that stayed there a learned potential proposed more. The lowest form at the site was taken, which needn't be the lowest in the cell. Where hops were searched, it then settled, step by step, into any lower minimum that it reaches with its electrons kept, either over less than 0.2 eV or, if that minimum is no hop away, by a way no higher than its lowest hop. Values are for the settled form unless they say otherwise. A vacancy lies at that O site of the perfect film which is left over when all O are matched to those by the least movement, so it can move while trapped electrons stay on some of the same metals. An ionised one often settles at another site, and its main level then includes that move. Annealing, which wasn't done, would let an ionised one find lower sites and the glass close up further about it, and so raise its levels. Where no other start held two electrons, some moved metals or an O by 1 to 3 Å to make room for them, and how fast such a form arises is unknown. A formation energy has the Fermi level at the conduction edge, counts O from ½O₂ and H from ½H₂ at rest, and has Kumagai and Oba's correction for a charge's images. A level (q/q′) is the Fermi level at which those charges tie. Levels are counted from the same method's conduction edge in the perfect cell, with its atoms at rest, so a negative one is in the gap and a positive one in the band. That edge is at Γ, from a 2×2×2 mesh. Electrons that spread over more than a quarter of the atoms are the band's, and give no value. Atoms' shares and charges, lengths and harmonic wavenumbers are r²SCAN's. A free energy adds the ideal gas and three modes for each atom that comes or goes, and no other change in the film's vibrations or edges. To see whether the glass itself had relaxed, each full shell's form was undone, with any missing O put back in the best of up to 25 holes. A form one hop away wasn't, and may include such a gain. It's the end of one of the lowest few hops, and others may end lower. A metal counts as bonded to O and to H within 2.65 and 2.45 Å for In, 2.6 and 2.35 Å for Sn and 2.5 and 2.25 Å for Zn. A bond to O is broken or made if it passes that by 0.15 Å on both sides. Coordinates are in Å from the O, the vacant site, the H or the middle of two H.", "film's_making": "The film is modelled by 6 cubic and periodic cells of 150 atoms, with no surface and no hydrogen of their own. They're fully oxidised (In at +3, Sn at +4, Zn at +2), so no cation dopes them, and they have no carriers. A learned potential cooled each from a melt, at 30 K/ps from 1,900 to 700 K, at no pressure. Its cations began mixed at random, and cells so small can't show whether they would separate. r²SCAN relaxed the cells to zero pressure, though a cube keeps a shear stress, mostly of 1 to 2 GPa, and aged them: it put a vacancy (neutral, and +2) or a proton at each O, or a hydride beside each metal atom, relaxed, undid that and relaxed again, and kept forms that were over 0.04 eV lower with no O–O or metal–metal bond. A wider search can still find lower ones. A sputtered or ALD film isn't made so, and its structure may differ.", "known_errors": "A random sample of defects was repeated, across some tens of amorphous oxides of In or Sn with various other cations. At the same structures, 34 r²SCAN levels differed in VASP by 0.03 eV, and 70 formation energies by 0.05 (root mean squares; 2 and 4% of the gap). From each method's conduction edge, 136 levels lay on average 0.53 eV higher in r²SCAN than in the RPA with G₀W₀'s edge, and 0.38 higher in HSE06 (20 and 14% of G₀W₀'s gap). DD-PBE0's and HISS's differed from the RPA's by 2 and 4% of it (root mean squares), though their gaps are 19 and 23% wider. None of those was a one-electron level, or that of a hydroxyl's own search. The following tests are of the same methods in amorphous In–Ga–Zn oxides, and not in this film. At 34 sites r²SCAN's search was repeated with twice the effort and another seed. Of their 60 forms, 49 kept their energy within 0.05 eV. Seven came out lower, by up to 0.4 eV (about 30% of r²SCAN's gap), and four higher, by up to 0.75. Forms in five compositions were relaxed again in cells eight times as large, in r²SCAN at the lower cutoff and with no new search. Some bare vacancies then gave their electrons to the band, and fell by 0.4 to 1.5 eV (30% of r²SCAN's gap or more), so the small cell can hold forms that a film wouldn't. They were all three neutral ones whose filled level lay within 0.3 eV of the conduction edge, three of 13 from there to 0.7, and seven of nine at +1 within 0.6, but none of 13 deeper forms. With electrons kept at the defect, 39 levels moved by 0.05 eV (root mean square; 4% of that gap), and 81 formation energies by 0.06, but 20 others, in which more than five atoms move over 0.5 Å, by 0.18 (15%). Where the ionised vacancy barely stays at its site, how far it settles depends on the search. ", "lab_check": "Nothing that this method gives for defects in this film has been checked against measurements. Against six measured amorphous oxides with Sn or Mg, HSE06's gaps were on average 31% too narrow, and HISS's and DD-PBE0's 12 and 15% off (root mean squares). What follows is of the same method in oxides of In, Ga and Zn alone. We found no measured thermodynamic level or formation energy of this defect in an amorphous film, so those and their trends with composition are unchecked. In crystalline ZnO, each method makes the vacancy deep, with no stable +1 charge, as is observed. Its filled level's depth there was 32% (1.0 eV) less than its absorption peak's energy in HSE06, which misses our bar of 0.8 eV, and 9 to 11% less in DD-PBE0 and HISS. With no bar set, 53 neutral vacancies' filled levels in amorphous InGaZnO₄ were compared with the mean optical depths of states in two sorts of transistor, which were put down to vacancies only by comparison with DFT. On average HSE06's were 17 and 31% too shallow, DD-PBE0's 36 and 13% too deep, and HISS's within 15%. HSE06's gap of amorphous InGaZnO₄ is 21% under measured ones, and DD-PBE0's and HISS's are 8 to 9% over.", "cell": {"atoms": "In40 Sn10 Zn10 O90", "side_Å": 12.62, "film's_density_g/cm³": 6.72}, "site": "cell 5, site 105 (InSnZn), an O that was chosen at random, apart from its cell's others", "that_O_in_the_perfect_film": {"its_metals_(and_how_many_O_each_has)": "Sn at 2.00 Å (6 O), In at 2.02 Å (5 O), Zn at 2.08 Å (5 O)", "Bader_charge_e": -1.31, "electron's_potential_energy_over_the_mean_at_O_eV": -0.22, "atoms_within_3.5_Å_xyz": "O 0.00 0.00 0.00; Sn 0.53 0.14 1.92; In -1.48 0.09 -1.38; Zn 1.89 0.63 -0.61; O 1.24 0.53 -2.56; O -0.04 2.07 2.05; O 1.10 -1.81 2.02; O 2.45 0.82 1.45; O 2.67 -1.19 -0.64; O 1.65 2.57 -0.40; In -0.34 3.10 0.23; O -1.59 2.37 -1.29; O -0.96 -1.81 -2.44; O -1.19 -0.16 3.03; In 1.72 -2.92 0.32"}, "cell's_gap_eV": {"r²SCAN": 1.11, "HSE06": 2.09, "DD-PBE0": 2.77, "HISS": 3.01, "HSE06, relaxed": 2.17}, "calculated_static_permittivity_in_the_correction": 15.4, "charges": [{"charge": "+2", "starting_structures": "21, of which 21 went to another place or bonding", "has_settled_at_another_O_site": {"its_metals_(and_how_many_O_each_has)": "Zn at 1.98 Å (5 O), In at 2.20 Å (5 O), In at 2.21 Å (6 O), In at 2.23 Å (6 O)", "Bader_charge_e": -1.29, "electron's_potential_energy_over_the_mean_at_O_eV": 0.1}, "from_the_chosen_site_Å": 2.99, "film's_change": {"furthest_move": "O by 2.88 Å", "move_over_0.5_Å": "6 O and 1 Zn", "bonds_broken": "5 In–O, 2 Sn–O and 1 Zn–O", "bonds_made": "4 In–O, 2 Sn–O and 2 Zn–O"}, "atoms_within_3.5_Å_xyz": "O 0.90 0.34 -1.65; O -0.14 1.36 1.39; Zn -0.25 1.96 -0.43; O -1.19 -1.82 -0.93; In 2.18 -0.85 -0.43; In -0.99 -1.87 1.12; In -1.13 -0.21 -2.24; O 1.15 -1.96 1.13; O -2.76 0.72 0.50; O 2.79 0.78 0.68; O -1.56 1.81 -1.88; Sn 1.71 1.71 2.06; O -1.55 -0.65 2.69; Sn -2.10 1.29 2.26", "formation_energy_eV": {"r²SCAN": 1.68, "HSE06": 1.76, "DD-PBE0": 2.37, "HISS": 2.79, "HSE06, relaxed": 1.84}, "of_which_the_images'_correction_in_r²SCAN_eV": 0.27}, {"charge": "+1", "starting_structures": "3, of which 3 gave electrons to the conduction band", "no_form": "r²SCAN found none here, and the hybrids weren't tried."}, {"charge": "0", "starting_structures": "28, of which 6 gave electrons to the conduction band", "trapped_electrons": {"of_the_highest_filled_level": "In with 4 O has 29% (and gains 0.79 e), Sn with 5 O has 9% (and gains 0.38 e)", "closest_of_those_metals": "In–Sn at 3.39 Å, against 3.86 in the perfect film"}, "film's_change": {"furthest_move": "O by 0.90 Å", "move_over_0.5_Å": "3 O, 1 Zn and 2 In", "bonds_broken": "4 In–O", "bonds_made": "3 In–O and 1 Zn–O"}, "atoms_within_3.5_Å_xyz": "Sn 0.57 0.13 1.62; In -1.30 0.11 -1.21; O -0.10 1.99 1.70; Zn 2.48 0.71 -0.91; O 2.51 0.65 1.09; O 1.10 -1.80 1.89; O 1.21 0.60 -2.55; O 2.59 -1.29 -0.85; O -1.14 -0.22 2.81; O 1.69 2.58 -0.43; O -0.72 -1.85 -2.54; O -1.58 2.46 -1.36; In -0.30 3.24 0.06; In 1.56 -1.49 -2.71; In 1.77 -2.99 0.30", "trapped_electrons'_Kohn–Sham_level_eV": {"r²SCAN": -0.67, "HSE06": -1.19, "DD-PBE0": -1.83, "HISS": -1.7, "HSE06, relaxed": -1.21}, "formation_energy_eV": {"r²SCAN": 3.22, "HSE06": 3.09, "DD-PBE0": 3.1, "HISS": 3.61, "HSE06, relaxed": 3.08}, "a_lower_form_one_hop_away": {"hop": "the vacancy moves", "barrier_in_r²SCAN_eV": 1.49, "formation_energy_eV": {"r²SCAN": 3.05, "HSE06": 2.89, "DD-PBE0": 2.89, "HISS": 3.31, "HSE06, relaxed": 2.89}}}], "level_(+2/0)_from_the_conduction_edge_eV": {"r²SCAN": 0.77, "HSE06": 0.66, "DD-PBE0": 0.37, "HISS": 0.41, "HSE06, relaxed": 0.62}, "that_level_with_the_lower_forms_one_hop_away_eV": {"r²SCAN": 0.69, "HSE06": 0.56, "DD-PBE0": 0.26, "HISS": 0.26, "HSE06, relaxed": 0.52}, "stable_charge_at_the_conduction_edge,_before_any_hop": {"r²SCAN": "+2", "HSE06": "+2", "DD-PBE0": "+2", "HISS": "+2", "HSE06, relaxed": "+2"}, "those_methods_agree_on_it": true, "notes": ["At charge 0, the film doesn't go back once the defect is undone, but in r²SCAN stays 0.07 eV over where it began."], "note_on_the_runs": "A run of rough relaxations has up to four, with the time of all and the steps of the longest.", "run_times": ["rough r²SCAN relaxations of a search, in our DFT code, 33 runs (149 to 150 atoms): 57 to 1,568 s each on 4 vCPUs (AMD EPYC, AMD EPYC 9755, Intel Xeon).", "relaxations with a learned potential, and not DFT (149 atoms): 7 s on one shared H100.", "r²SCAN relaxation and single point, in our DFT code, 4 runs (149 to 150 atoms): 175 to 250 s each on 8 vCPUs (AMD EPYC, AMD EPYC 9755, Intel Xeon).", "single points in HSE06, DD-PBE0, HISS, with the search for lower states, in our DFT code, 3 runs (149 to 150 atoms): 35 to 41 s each on one H100.", "HSE06 relaxation and single point, in our DFT code, 3 runs (149 to 150 atoms): 20 to 23 s each on one H100.", "the molecule O₂ in each method, in our DFT code (2 atoms): 44 s on one H200.", "r²SCAN force constants by finite differences, in our DFT code (150 atoms): 217 s on 8 vCPUs (AMD EPYC 9755).", "single points in r²SCAN, HSE06, DD-PBE0, HISS, with the search for lower states, in our DFT code (150 atoms): 2,182 s on 32 vCPUs (AMD EPYC).", "single points in HSE06, with the search for lower states, in our DFT code (150 atoms): 34 s on one H100."]}